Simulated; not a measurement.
{"formula": "Cs4SrU3O12", "space_group": "Im-3m", "property": "refractive index and optical absorption", "method": {"name": "r²SCAN with spin–orbit coupling, by independent particles, with the shift that would give HSE06's gap without the coupling, and without excitons, local fields or phonons", "program": "dft", "known_error": "In our tests it missed 15 measured gaps of compounds of Tl, Pb or Bi by 0.4 eV on average, mostly too low, and eight refractive indices were 4% too high."}, "notes": ["Each transition is smeared by 0.1 eV, which limits how well an onset is placed.", "The remaining notes are on the crystal's structure and ground state.", "Where empty 5f levels set the gap, that in r²SCAN can be far narrower than a hybrid functional's, and we haven't tested it against measurement.", "With spin–orbit coupling a gap in r²SCAN is usually too narrow, so it needn't be nearer the real one than the gap without."], "caution": "Some of these results are doubtful; see the notes after them.", "structure": {"cell": {"a": 8.902}, "sites": [["Cs", "8c", 0.25, 0.25, 0.25], ["Sr", "2a", 0, 0, 0], ["U", "6b", 0, 0.5, 0.5], ["O", "12d", 0.25, 0, 0.5], ["O", "12e", 0.2835, 0, 0]], "relaxed_in": "r²SCAN", "starting_structure": "a calculated one from the Alexandria database"}, "values": {"refractive_index_at_long_wavelengths": 2.02, "electronic_permittivity": 4.08, "refractive_index_at_589_nm": 2.08, "abbe_number": 20, "onset_of_direct_absorption_at_1_per_μm_eV": 3.37, "onset_above_band_gap_eV": 0.27, "onset_of_direct_absorption_at_10_per_μm_eV": 3.89, "direct_absorption_at_589_nm_per_μm": 0, "efficiency_of_an_ideal_solar_cell_0.5_μm_thick_by_direct_absorption_percent": 1.9}, "ground_state": {"method": "r²SCAN", "program": "dft", "energy_above_hull_meV_per_atom": 23, "magnetic_order": "none"}, "notes_on_the_results": {"notes": ["Every transition is moved up by 1.48 eV, which without the coupling would make the least direct gap 3.66 eV, as in HSE06. The coupling narrows r²SCAN's least direct gap by 0.55 eV, to 1.63 eV, which the shift makes 3.12 eV. It narrows r²SCAN's band gap by 0.56 eV, and the same change turns the 3.66 eV in HSE06 into 3.10 eV. The calculated cell is nearly 4 copies of a smaller one, whose bands it folds together, so the least direct gap here may be an indirect gap of that smaller cell.", "Up to 10 eV, the mean ε₂, smoothed by 0.1 eV, has peaks of 2.6 at 5.6 eV, 2.6 at 6.2 eV and 3.0 at 7.8 eV.", "Sunlight (AM1.5G) offers 1.3 mA/cm² above the band gap of 3.10 eV, of which a film 500 nm thick on a mirror, with no reflection at its front, absorbs 0.8. With only the radiative loss of a perfect absorber with that gap, a film's efficiency would be 1.9%.", "Without the coupling, by the same functional and shift, absorption would reach 1 per μm at 3.78 eV, which is 0.12 eV above its band gap of 3.66 eV; the index at 589 nm would be 2.09; the Abbe number would be 21.2; a film's efficiency would be 0.4%.", "With an empty 5f shell, the real absorption can begin far under HSE06's gap. UO₃'s begins about 1 eV under it (Wei et al., Chem. Sci. 16, 6744, 2025), and uranyl salts absorb from 2.5 eV (Skrodzki et al., Sci. Rep. 8, 11629, 2018), though our HSE06 gives UO₂F₂ a gap of 5.0 eV. r²SCAN misplaces the f levels of uranium, so the transitions from or to them are unreliable.", "HSE06's own gap with the coupling is 2.93 eV, where this spectrum takes 3.10."]}, "run_times": {"this_property": ["HSE06 single point with band energies (20 atoms, 3×3×3 k-mesh, bands at 3 k-points): 69 s on 16 vCPUs (Intel Xeon).", "r²SCAN+SOC single point with band energies (20 atoms, 3×3×3 k-mesh, with a search for the band edges over many further k-points): 12 s on 16 vCPUs (Intel Xeon).", "r²SCAN+SOC single point with independent-particle optics (20 atoms, 32 k-points, 6,912-point k-mesh for the optics, 224 empty bands): 35 min on 32 vCPUs (AMD EPYC).", "r²SCAN single point with independent-particle optics (20 atoms, 32 k-points, 6,912-point k-mesh for the optics, 192 bands): 2.1 min on 16 vCPUs (Intel Xeon).", "r²SCAN single point with independent-particle optics (20 atoms, 4×4×4 k-mesh, 192 bands, k·p interpolation between the k-points): 37 s on 4 vCPUs (AMD EPYC).", "Together these used 20 vCPU-hours."]}}